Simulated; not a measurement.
{"formula": "Fe4Ni4Rh5", "space_group": "I4/m", "property": "relaxed structure and formation energy", "method": {"name": "r²SCAN", "program": "dft", "known_error": "On magnetic metals in our tests, it missed measured formation enthalpies by 0.08 eV per atom and volumes by 2% on average. Its competing phases and elements may have used any of our builds. Put on one zero, their energies agreed within 0.13 meV per atom in nine of ten, but about one magnetic run in fifty ended in another state."}, "notes": ["A learned potential took the relaxation's first steps, and DFT finished it. No distortion of lower symmetry was looked for, except any that an order of spins or orbitals brings, so the crystal may be unstable against one.", "The hull is built from a list of measured and predicted phases of these elements, in the same method. Most of those were relaxed by a learned potential and then loosely by DFT, which in a few left the potential's cell as it was.", "In our tests the cohesive energies of 22 transition metals missed by 0.4 eV per atom on average, and a compound carries its elements' errors in proportion.", "The states at the Fermi level are averaged over about 0.1 eV.", "A label such as Rh1 counts that element's sites, in the structure's order.", "The formation energy is relative to ferromagnetic bcc Fe, ferromagnetic fcc Ni and fcc Rh.", "Our list of phases has no other structure of this formula, so none was compared.", "r²SCAN puts the magnetic metals Cr, Fe and Co too low in energy beside many of their compounds, so one that has been made can seem unstable, most of all where that element is among its competing phases. In our tests, the formation energies of CoSb, Co₂P, Zr₂Co, HfCo₂, FeGe, FeSi and Cr₃Si lay about 0.1 to 0.2 eV per atom above measured ones, but those of Pt's alloys with Cr or Fe (CrPt₃, FePt, FePt₃ and Fe₃Pt) lay about as far below.", "The calculation leaves out spin–orbit coupling, which is strong on Rh, and can change or remove the moments, and with them the order and any gap.", "r²SCAN can give a metal moments that are too large, or that the real one lacks, and can choose the wrong order."], "values": {"formation_energy_eV_per_atom": -0.077, "energy_above_hull_meV_per_atom": 79, "cohesive_energy_eV_per_atom": 5.04, "band_gap_eV": 0.0, "states_at_fermi_level_per_eV_per_atom": 0.63, "unenhanced_sommerfeld_coefficient_mJ_per_K2_per_mol_of_atoms": 1.48, "density_g_per_cm3": 9.91, "volume_Å3_per_atom": 12.53, "magnetic_order": "ferromagnetic", "kind_of_order_is_decided_in_this_method": true, "net_moment_μB_per_formula_unit": 19.15, "dimensions_of_bonding": 3, "is_polar": false, "nearest_neighbours_Å": {"Ni–Ni": 2.45, "Ni–Rh": 2.53, "Fe–Rh": 2.54}, "neighbours": {"Fe": "6 Rh at 2.54 to 2.62 Å, 4 Ni (1 at 2.57, 2 at 2.60 and 1 at 2.76 Å) and 2 Fe at 2.70 Å [cuboctahedron]", "Ni": "5 Ni (1 at 2.45 and 4 at 2.53 Å), 3 Rh (1 at 2.53 and 2 at 2.59 Å) and 4 Fe (1 at 2.57, 2 at 2.60 and 1 at 2.76 Å) [cuboctahedron]", "Rh1": "4 Fe at 2.59 Å and 8 Rh at 2.68 Å [cuboctahedron]", "Rh2": "3 Ni (1 at 2.53 and 2 at 2.59 Å), 5 Fe (1 at 2.54, 2 at 2.58 and 2 at 2.62 Å) and 4 Rh (2 at 2.68 and 2 at 2.75 Å) [cuboctahedron]"}, "lowest_mixture_of_other_formulas": [{"formula": "FeNi2Rh", "space_group": "P4/mmm", "share_of_atoms": 0.615, "formation_energy_eV_per_atom": -0.135, "structure_is_from": "Alexandria"}, {"formula": "FeRh", "space_group": "Pm-3m", "share_of_atoms": 0.282, "formation_energy_eV_per_atom": -0.235, "structure_is_from": "the Materials Project"}, {"formula": "FeRh7", "space_group": "Fm-3m", "share_of_atoms": 0.103, "formation_energy_eV_per_atom": -0.065, "structure_is_from": "Alexandria"}], "energy_above_that_mixture_meV_per_atom": 79}, "structure": {"cell": {"a": 9.405, "c": 3.684}, "sites": [["Fe", "8h", 0.146, 0.2334, 0], ["Ni", "8h", 0.075, 0.6067, 0], ["Rh", "2a", 0, 0, 0], ["Rh", "8h", 0.2979, 0.4563, 0]], "relaxed_in": "r²SCAN", "before_relaxation": {"source": "a calculated one from the Alexandria database", "space_group": "I4/m", "cell": {"a": 9.482, "c": 3.695}, "sites": [["Fe", "8h", 0.1477, 0.2357, 0], ["Ni", "8h", 0.0758, 0.6092, 0], ["Rh", "2a", 0, 0, 0], ["Rh", "8h", 0.2987, 0.4569, 0]]}}, "run_times": {"relaxation_and_ground_state": ["The learned potential PET-OMat, first guess at the structure, which DFT may not use (13 atoms): 8 s on 4 vCPUs (AMD EPYC).", "r²SCAN single point, 4 runs (13 atoms): from 22 s (192 k-points, light settings) to 41 s (192 k-points, spin-polarised, light settings) on 4 vCPUs (Intel Xeon), summing to 2.0 min.", "r²SCAN single point, 11 runs (spin-polarised): from 17 s (13 atoms, 192 k-points, light settings) to 76 s (26 atoms, 288 k-points) on 16 vCPUs (Intel Xeon), summing to 7.3 min.", "r²SCAN relaxation, 2 runs (spin-polarised): 48 s (13 atoms, 320 k-points, 6 steps) and 61 s (26 atoms, 112 k-points, 7 steps) on 16 vCPUs (Intel Xeon).", "r²SCAN single point with band energies (13 atoms, 648 k-points, bands at 195 k-points, spin-polarised): 84 s on 16 vCPUs (Intel Xeon).", "Together these used 2.9 vCPU-hours."]}}